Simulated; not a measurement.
{"series": "Ru(chd)(CO)3* → Ru(CO)3* + chd* (chd is 1,3-cyclohexadiene, C6H8) on Ru(10-15)", "what_changes": "the layer that covers the face", "about": "These values are gathered from the members' own records, and the series may have further members that aren't given here. A pair of members is compared in the methods that have both. The methods disagree on it if two put it in opposite orders, each by more than any stated margin, and it's otherwise too close to tell if one is within that margin. Signs are counted likewise. A percentage is null where the mean size is within the margin. Agreement between methods doesn't show that they're right.", "quantities": [{"quantity": "the top above the free molecule, in eV", "methods_and_checks": ["Plane-wave PAW DFT. rev-vdW-DF2 made the structures and vibrations, from starts that learned potentials proposed, and r²SCAN+rVV10, optB88-vdW and RPBE are single points on those structures. optB88-vdW is close kin to rev-vdW-DF2, so their agreement shows little. RPBE has no dispersion, so it binds large fragments too weakly, to the slab and to each other. A star marks what is adsorbed. Energies are electronic, with no zero-point energy unless they say so. PET-MAD ran with D3 dispersion. A covered cell keeps its whole layer, and no barrier to getting through that is counted. Against 15 barriers of small molecules on Ru, Rh, Ir and NiAl, derived from measurements (three are those of functionals that match molecular beams, one of them RPBE), the mean absolute error was 0.41 eV (46% of the mean size) in rev-vdW-DF2, 0.50 (55%) in r²SCAN+rVV10, 0.35 (39%) in optB88-vdW and 0.16 (18%) in RPBE. On average rev-vdW-DF2 put the 7 from the gas 0.56 eV (77%) too low, the 5 splittings on the surface 0.29 eV (31%) too low and the 3 recombinations 0.28 eV (22%) too high. In rev-vdW-DF2, 29 differences between them of over 0.2 eV (0.87 on average) were 58% off, and 86% had the right sign. So rev-vdW-DF2 missed our pass mark (0.2 eV and 25%, with differences under 50% off and 85% right in sign). RPBE met it. Trends between faces are barely tested. No measured case had a halogen, a precursor or a large ligand, or was on Mo or a silicide. That check is of clean faces. Among spectators only two values were checked, water's binding among O on Ru and CO's barrier to burning among O on Rh (with 0.44 of a layer, against the measured 0.5), and the mean absolute error was 0.18 eV (20% of the mean size) in rev-vdW-DF2, 0.33 (37%) in r²SCAN+rVV10, 0.18 (21%) in optB88-vdW and 0.27 (30%) in RPBE. These are too few for a pass."], "members": [{"member": "none", "rev-vdW-DF2": -4.3, "r²SCAN+rVV10": -5.02, "optB88-vdW": -4.16, "RPBE": -1.5}, {"member": "chd*, 2 in the cell, or 1.2 a nm² (chd is 1,3-cyclohexadiene, C6H8)", "note": "Its own record lists doubts.", "rev-vdW-DF2": -3.5, "r²SCAN+rVV10": -4.08, "optB88-vdW": -3.43, "RPBE": -0.54}, {"member": "CO*, 10 in the cell, or 5.9 a nm²", "note": "Its own record lists doubts.", "rev-vdW-DF2": -2.63, "r²SCAN+rVV10": -3.28, "optB88-vdW": -2.39, "RPBE": 1.56}, {"member": "NH*, 10 in the cell, or 5.9 a nm²", "note": "Its own record lists doubts. ", "rev-vdW-DF2": -1.32, "r²SCAN+rVV10": -1.82, "optB88-vdW": -1.28, "RPBE": 1.59}, {"member": "O*, 10 in the cell, or 5.9 a nm²", "note": "Its own record lists doubts. ", "r²SCAN+rVV10": -1.34, "optB88-vdW": -1.06, "RPBE": 1.51}, {"member": "H*, 20 in the cell, or 11.8 a nm²", "note": "Its own record lists doubts.", "rev-vdW-DF2": -1.15, "r²SCAN+rVV10": -1.64, "optB88-vdW": -0.88, "RPBE": 1.65}]}]}